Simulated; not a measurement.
{"material": "amorphous Al₄₀Si₃₀Mg₂₃P₇ oxide", "family": "silicate glasses and oxynitrides", "design": {"base": "Al", "second": "Si", "second_percent": 30, "third": "Mg", "third_percent": 23, "fourth": "P", "fourth_percent": 7, "nitrogen": 0}, "nominal_atomic_percent": {"Al": 15.36, "Mg": 8.83, "O": 61.61, "P": 2.69, "Si": 11.52}, "method": "One cell of this glass, which learned potentials quenched from the melt and DFT then relaxed. One cell's values scatter about the glass's. Springs kept the hot anions from pairing. So fast a quench leaves more disorder than a real glass has, and the composition may really crystallise or unmix. VASP then calculated the cells in r²SCAN+rVV10 at one k-point, without spin. A cell counts as relaxed if no force is over 0.15 eV/Å. A learned potential proposes how the ions follow a strain or a field, and directions in which it slides are pinned. That can leave one cell's modulus a fifth too high. The moduli are Voigt's averages, an upper bound. Neighbours are counted within 1.32 times the cation's usual distance to its three nearest anions, and their means are over the cations. The mean bond length averages each kind of bond's median. The formation energy is from the elements' crystals and molecules, whose runs had their own cutoff and k-meshes, with no correction. The electrons' responses are plain r²SCAN's. The spectrum is of independent electrons on a finer mesh, with the empty bands raised by HSE06's shift. Tauc's line is fitted where α is 30,000 to 200,000 per cm, and no gap is given where it ends well below the cells' lowest transitions. The index is at 633 nm, from ε∞ in a finite field, with that spectrum's dispersion.", "check_against_measurements": {"summary": "Against measurements on dense films and bulk glasses of oxides and oxynitrides, this method's mean error, and its root-mean-square error in a change, were: density 1% low and 5% (45 cases); Young's modulus 18% low and 21% (29 cases); index 1% high and 3% (34 cases); dielectric constant κ 3% low and 37% (76 cases); Tauc gap 13% low and 23% (31 cases, and 1 with no value). Over amorphous materials of all sorts, they were 1% high and 2% for 50 bond lengths, and 1% high and 13% for 53 coordination numbers. No formation energy or thermal conductivity was compared.", "properties": {"density": {"bar": "met", "least_change_taken_as_resolved": "12%"}, "Young's modulus": {"bar": "missed, with an error in a change of 21% (23% among films), against a bar of 11% and 64% for predicting no change", "least_change_taken_as_resolved": "26%"}, "refractive index": {"bar": "missed, with an error in a change of 4.1% among films, against a bar of 3.5% and 19% for predicting no change", "least_change_taken_as_resolved": "7%"}, "dielectric constant κ": {"bar": "missed, with an error in a change of 37% (45% among films), against a bar of 15% and 90% for predicting no change", "least_change_taken_as_resolved": "57%"}, "Tauc gap": {"bar": "missed, with an error in a change of 23%, against a bar of 9% and 39% for predicting no change", "least_change_taken_as_resolved": "26%"}, "mean bond length": {"bar": "missed, with an error in a change of 2.7% among films, against a bar of 2% and 22% for predicting no change", "least_change_taken_as_resolved": "4%"}, "mean coordination number": {"bar": "missed, with an error in a change of 13% (15% among films), against a bar of 10% and 69% for predicting no change", "least_change_taken_as_resolved": "17%"}}}, "atoms_in_the_cell": {"Al": 15, "Mg": 9, "O": 61, "P": 3, "Si": 11}, "density_g_per_cm3": 2.806, "youngs_modulus_gpa": 87.393, "mean_coordination": 4.342, "mean_bond_length_angstrom": 1.792, "formation_energy_ev_per_atom": -2.998, "static_dielectric_constant": 7.173, "refractive_index": 1.596, "tauc_gap_ev": 5.947, "bulk_modulus_gpa": 61.625, "shear_modulus_gpa": 34.58, "electronic_dielectric_constant": 2.513, "hse06_gap_between_levels_at_gamma_ev": 5.161, "failures": [], "structure_from_the_learned_potential": {"cubic_cell_side_angstrom": 10.586, "positions_angstrom": {"Al": [[1.577, 9.351, 7.994], [8.804, 6.636, 5.124], [3.318, 0.579, 6.122], [3.408, 1.604, 3.438], [6.298, 1.212, 5.079], [9.927, 6.69, 0.735], [0.292, 1.245, 6.887], [1.347, 3.27, 10.501], [3.656, 1.555, 0.523], [10.332, 4.035, 7.905], [4.494, 3.399, 5.919], [5.77, 3.546, 0.245], [4.03, 4.098, 2.633], [3.946, 7.188, 8.946], [1.132, 7.014, 6.132]], "Mg": [[0.694, 0.159, 4.067], [5.674, 8.954, 1.773], [4.09, 6.561, 1.494], [0.736, 0.338, 0.614], [10.476, 8.052, 3.072], [9.031, 7.578, 7.669], [0.222, 4.41, 5.088], [5.726, 1.162, 8.651], [8.486, 9.79, 1.201]], "O": [[7.041, 4.774, 3.003], [7.043, 10.544, 2.343], [0.42, 1.252, 2.503], [4.969, 0.385, 1.106], [6.412, 2.386, 1.604], [1.486, 8.844, 1.448], [7.541, 1.294, 8.903], [3.352, 5.657, 8.418], [9.179, 5.356, 8.292], [5.507, 4.689, 6.428], [6.914, 4.189, 9.711], [10.576, 6.566, 4.895], [9.455, 9.694, 3.592], [8.945, 2.858, 3.053], [8.055, 7.002, 3.558], [6.975, 2.783, 4.794], [2.026, 4.595, 0.795], [7.58, 6.398, 6.407], [5.531, 9.831, 8.751], [4.752, 2.358, 9.959], [4.118, 3.301, 4.208], [1.474, 9.521, 9.712], [6.809, 9.114, 0.229], [2.397, 1.239, 4.807], [6.084, 6.973, 2.043], [3.18, 8.448, 7.878], [4.929, 1.589, 6.298], [3.932, 8.362, 2.435], [8.88, 5.402, 0.306], [3.135, 7.471, 10.507], [10.475, 3.16, 0.853], [5.139, 7.343, 6.726], [1.305, 3.892, 8.837], [1.127, 5.303, 6.854], [2.043, 1.649, 10.48], [4.91, 4.709, 1.247], [8.864, 4.731, 4.864], [9.374, 0.658, 0.203], [1.907, 0.327, 7.189], [2.764, 7.238, 5.625], [5.786, 6.36, 4.43], [4.075, 9.648, 5.727], [9.398, 8.166, 1.376], [5.593, 7.44, 9.448], [3.061, 3.459, 6.904], [2.858, 0.194, 2.428], [3.49, 2.566, 1.963], [0.407, 6.256, 2.149], [8.891, 8.385, 5.79], [7.447, 10.571, 5.299], [10.108, 0.264, 5.68], [0.501, 8.137, 7.328], [10.219, 0.886, 8.422], [2.934, 5.497, 2.905], [9.313, 3.143, 9.214], [0.008, 2.96, 6.525], [7.743, 8.517, 8.632], [5.257, 1.056, 3.515], [1.574, 8.988, 3.894], [0.552, 7.066, 10.108], [0.806, 3.869, 3.198]], "P": [[6.756, 6.297, 3.205], [5.995, 1.012, 2.084], [6.447, 8.76, 9.358]], "Si": [[9.025, 1.397, 9.375], [1.498, 5.091, 2.229], [10.4, 2.711, 2.368], [1.636, 8.136, 10.56], [2.371, 4.613, 7.759], [8.451, 4.587, 9.598], [3.815, 8.197, 6.336], [2.587, 9.204, 2.666], [6.039, 6.143, 6.095], [7.956, 3.738, 3.982], [8.889, 9.857, 5.098]]}}, "structure_relaxed_by_dft": {"cubic_cell_side_angstrom": 10.58, "positions_angstrom": {"Al": [[1.576, 9.348, 7.993], [8.811, 6.628, 5.121], [3.31, 0.581, 6.115], [3.397, 1.603, 3.443], [6.289, 1.206, 5.072], [9.913, 6.689, 0.722], [0.301, 1.247, 6.873], [1.334, 3.269, 10.489], [3.646, 1.563, 0.524], [10.329, 4.041, 7.888], [4.49, 3.398, 5.918], [5.767, 3.55, 0.255], [4.009, 4.097, 2.641], [3.949, 7.189, 8.947], [1.14, 7.007, 6.124]], "Mg": [[0.697, 0.154, 4.054], [5.67, 8.947, 1.776], [4.104, 6.557, 1.495], [0.736, 0.331, 0.612], [10.462, 8.051, 3.052], [9.031, 7.584, 7.672], [0.229, 4.409, 5.086], [5.721, 1.169, 8.684], [8.479, 9.802, 1.211]], "O": [[7.05, 4.769, 2.993], [7.025, 10.538, 2.341], [0.425, 1.248, 2.493], [4.951, 0.385, 1.108], [6.405, 2.377, 1.596], [1.489, 8.821, 1.461], [7.536, 1.29, 8.9], [3.356, 5.657, 8.423], [9.176, 5.358, 8.283], [5.506, 4.687, 6.421], [6.905, 4.183, 9.704], [10.579, 6.549, 4.891], [9.449, 9.693, 3.573], [8.938, 2.845, 3.053], [8.071, 6.988, 3.549], [6.964, 2.774, 4.786], [2.019, 4.593, 0.788], [7.588, 6.396, 6.402], [5.522, 9.831, 8.759], [4.744, 2.368, 9.963], [4.093, 3.304, 4.212], [1.468, 9.511, 9.714], [6.807, 9.119, 0.232], [2.377, 1.241, 4.807], [6.096, 6.966, 2.04], [3.179, 8.443, 7.876], [4.912, 1.588, 6.268], [3.935, 8.342, 2.444], [8.869, 5.399, 0.304], [3.137, 7.467, 10.508], [10.454, 3.165, 0.844], [5.151, 7.346, 6.721], [1.301, 3.892, 8.83], [1.128, 5.304, 6.855], [2.033, 1.648, 10.473], [4.907, 4.707, 1.266], [8.861, 4.724, 4.865], [9.376, 0.661, 0.203], [1.909, 0.328, 7.191], [2.777, 7.21, 5.63], [5.806, 6.359, 4.421], [4.059, 9.641, 5.71], [9.402, 8.18, 1.345], [5.592, 7.443, 9.456], [3.063, 3.456, 6.909], [2.849, 0.182, 2.454], [3.478, 2.563, 1.966], [0.388, 6.253, 2.142], [8.905, 8.377, 5.779], [7.44, 10.558, 5.294], [10.109, 0.261, 5.671], [0.51, 8.133, 7.32], [10.216, 0.885, 8.407], [2.919, 5.501, 2.902], [9.305, 3.14, 9.192], [0.015, 2.959, 6.514], [7.726, 8.519, 8.62], [5.246, 1.063, 3.514], [1.561, 8.962, 3.906], [0.555, 7.048, 10.096], [0.801, 3.865, 3.189]], "P": [[6.771, 6.292, 3.197], [5.978, 1.01, 2.084], [6.441, 8.764, 9.359]], "Si": [[9.025, 1.399, 9.366], [1.485, 5.091, 2.22], [10.391, 2.707, 2.36], [1.636, 8.123, 10.56], [2.373, 4.614, 7.762], [8.444, 4.582, 9.586], [3.819, 8.188, 6.332], [2.588, 9.183, 2.684], [6.046, 6.139, 6.089], [7.953, 3.731, 3.982], [8.886, 9.852, 5.086]]}}, "run_times": ["melt and quench on the learned potential PET-MAD-S 1.6 (with VASP's single points, to correct its pressure), 6 runs (97 to 102 atoms): 4,831 to 5,048 s each on 4 vCPUs (AMD EPYC).", "r²SCAN+rVV10 relaxation in VASP, 6 runs (97 to 102 atoms): 155 to 343 s each on 16 vCPUs (AMD EPYC, Intel Xeon).", "r²SCAN response to a field in VASP, 4 runs (97 to 102 atoms): 720 to 1,054 s each on 16 vCPUs (AMD EPYC).", "r²SCAN+rVV10 force constants in VASP, 4 runs (97 to 102 atoms): 371 to 606 s each on 16 vCPUs (AMD EPYC, Intel Xeon).", "r²SCAN+rVV10 elastic constants in VASP, 6 runs (97 to 102 atoms): 476 to 952 s each on 16 vCPUs (AMD EPYC, Intel Xeon).", "HSE06 levels in VASP, 4 runs (97 to 102 atoms): 89 to 146 s each on 16 vCPUs (AMD EPYC).", "r²SCAN optical spectrum in VASP, 4 runs (97 to 102 atoms): 361 to 949 s each on 16 vCPUs (AMD EPYC)."]}